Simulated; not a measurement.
{"formula": "Ag2SnSe2S", "space_group": "Cmc2_1", "property": "Seebeck coefficient against doping and temperature", "of": {"carriers": "electrons"}, "method": {"name": "Boltzmann equation at a constant relaxation time, on HSE06's bands with spin–orbit coupling, as our own script fitted them to its levels and r²SCAN's", "program": "The DFT code and BoltzTraP2 26.3.1", "known_error": "In our tests on 16 doped crystals with gaps under 1 eV in r²SCAN, it missed 66 measured coefficients by 20 μV/K in the median, and nine in ten by under 70."}, "notes": ["BoltzTraP2 interpolated the bands from 158 k-points that symmetry leaves distinct, and misses further points near the edges by about 2 meV.", "Each mass is that of one parabolic band with as many electrons and the same conductivity or Seebeck coefficient. Those are of the electrons alone, and count the undoped crystal's own among them.", "The values without an axis are for grains of all orientations side by side.", "While one sign of carrier conducts, the coefficient depends on how the relaxation time changes with energy, and not on its length. The second set of values has scattering in proportion to the density of states, which in doped crystals missed measurements by more, nearly always falling short, and sometimes had the wrong sign.", "The highest power factor is sought among the dopings of 10¹⁷ to 10²¹ per cm³ that give the coefficient the carriers' own sign, and leave the Fermi level within 0.5 eV of the gap.", "Doping only moves the Fermi level in the static crystal's bands, which is crude at 10²¹ per cm³. Phonon drag and polarons are left out, and whether the crystal can be so doped or so heated isn't calculated.", "The remaining notes are on the crystal's structure and ground state.", "r²SCAN+rVV10 puts Cu's and Ag's filled d levels too high, so such a compound's gap is typically 0.6 to 1.1 eV too narrow, and can close."], "caution": "Some of these results are doubtful; see the notes after them.", "structure": {"cell": {"a": 12.493, "b": 7.324, "c": 6.826}, "sites": [["Ag", "8b", 0.1465, 0.1598, 0], ["Sn", "4a", 0, 0.3315, 0.4779], ["Se", "8b", 0.1699, 0.178, 0.3801], ["S", "4a", 0, 0.3517, 0.8466]], "relaxed_in": "r²SCAN+rVV10", "starting_structure": "a calculated one from the Alexandria database"}, "values": {"net_doping_per_cm3": [1e+18, 1e+19, 1e+20, 1e+21], "seebeck_coefficient_microvolt_per_K": {"300 K": [-224, -79, -23, null], "600 K": [-318, -144, -47, null], "900 K": [-359, -194, -70, null]}, "seebeck_coefficient_with_scattering_by_density_of_states_microvolt_per_K": {"300 K": [-172, -40, 1, null], "600 K": [-255, -86, 0, null], "900 K": [-301, -125, -6, null]}, "seebeck_coefficient_by_axis_microvolt_per_K": {"a": {"300 K": [-227, -81, -24, null], "600 K": [-320, -146, -47, null], "900 K": [-367, -196, -71, null]}, "b": {"300 K": [-224, -78, -22, null], "600 K": [-316, -142, -44, null], "900 K": [-356, -191, -66, null]}, "c": {"300 K": [-224, -79, -24, null], "600 K": [-317, -144, -48, null], "900 K": [-358, -194, -73, null]}}, "conductivity_over_relaxation_time_1e18_per_ohm_m_s": {"300 K": [0.22, 1.9, 11, null], "600 K": [0.19, 1.7, 11, null], "900 K": [0.18, 1.6, 10, null]}, "conductivity_over_relaxation_time_by_axis_1e18_per_ohm_m_s": {"a": {"300 K": [0.17, 1.5, 9.2, null], "600 K": [0.15, 1.4, 8.9, null], "900 K": [0.15, 1.3, 8.4, null]}, "b": {"300 K": [0.21, 1.8, 10, null], "600 K": [0.18, 1.6, 9.7, null], "900 K": [0.17, 1.5, 9.1, null]}, "c": {"300 K": [0.28, 2.3, 14, null], "600 K": [0.24, 2.2, 14, null], "900 K": [0.23, 2.0, 13, null]}}, "undoped_seebeck_coefficient_microvolt_per_K": {"600 K": -539, "900 K": -352}, "undoped_seebeck_coefficient_with_scattering_by_density_of_states_microvolt_per_K": {"600 K": -630, "900 K": -404}, "undoped_seebeck_coefficient_by_axis_microvolt_per_K": {"a": {"600 K": -586, "900 K": -405}, "b": {"600 K": -523, "900 K": -335}, "c": {"600 K": -522, "900 K": -332}}, "undoped_conductivity_over_relaxation_time_1e18_per_ohm_m_s": {"600 K": 0.0025, "900 K": 0.059}, "undoped_conductivity_over_relaxation_time_by_axis_1e18_per_ohm_m_s": {"a": {"600 K": 0.002, "900 K": 0.046}, "b": {"600 K": 0.0024, "900 K": 0.056}, "c": {"600 K": 0.0032, "900 K": 0.075}}, "undoped_carriers_of_each_sign_per_cm3": {"600 K": 1.2e+16, "900 K": 3.1e+17}, "fermi_level_above_the_conduction_band_bottom_eV": {"300 K": [0.01, 0.12, 0.44, null], "600 K": [-0.06, 0.1, 0.43, null], "900 K": [-0.14, 0.06, 0.4, null]}, "conductivity_mass_in_electron_masses": {"300 K": [0.13, 0.15, 0.26, null], "600 K": [0.15, 0.16, 0.26, null], "900 K": [0.17, 0.18, 0.28, null]}, "seebeck_mass_in_electron_masses": {"300 K": [0.12, 0.13, 0.17, null], "600 K": [0.13, 0.13, 0.17, null], "900 K": [0.14, 0.14, 0.17, null]}, "highest_power_factor_over_relaxation_time_1e10_W_per_m_K2_s": {"300 K": 1.3, "600 K": 3.6, "900 K": 6.3}, "doping_at_that_power_factor_per_cm3": {"300 K": 3e+18, "600 K": 1e+19, "900 K": 2e+19}, "seebeck_coefficient_at_that_power_factor_microvolt_per_K": {"300 K": -139, "600 K": -137, "900 K": -141}, "gap_of_these_bands_eV": 0.8}, "ground_state": {"method": "r²SCAN+rVV10", "program": "dft", "energy_above_hull_meV_per_atom": 39, "magnetic_order": "none"}, "notes_on_the_results": {"notes": ["The bands are r²SCAN's, corrected by a fit to HSE06's own levels at 38 k-points. Near the edges the fit misses a point that is left out of it by about 4 meV, on average.", "The bands have a gap of 0.80 eV, against a gap of 0.26 eV in r²SCAN with spin–orbit coupling.", "Within 0.3 eV of their bottom, the conduction bands have minima at Γ (one valley).", "The undoped crystal's own electrons and holes change the coefficient by 10 μV/K or more up to 10¹⁸ per cm³ at 900 K, and the second set's often at heavier doping and lower temperature too. Those values hang on the gap, and on giving electrons and holes the same relaxation time.", "The undoped values hang on the gap, and the coefficient above all on the assumption that electrons and holes have the same relaxation time. At 600 K they hold only for a perfect crystal, since a real one's defects can outnumber so few carriers. At 300 K the gap is too wide for the sums to give them.", "A null Seebeck coefficient at one doping is where the Fermi level would lie over 0.5 eV beyond the gap, which wasn't calculated."]}, "run_times": {"this_property": ["r²SCAN single point, 2 runs (12 atoms): 26 s (36 k-points) and 39 s (120 k-points) on 4 vCPUs (Intel Xeon).", "r²SCAN single point with band energies (12 atoms, 72 k-points, bands at 84 k-points): 13 s on 16 vCPUs (AMD EPYC).", "r²SCAN single point with band energies (12 atoms, 72 k-points, bands at 8 k-points): 36 s on 4 vCPUs (Intel Xeon Platinum 8488C).", "r²SCAN+SOC single point with band energies, 9 runs (12 atoms, 72 k-points): from 19 s (bands at 7 k-points) to 54 s (bands at 47 k-points) on 16 vCPUs, summing to 5.2 min.", "Gaussian-process model of a hybrid's correction to the bands, 3 runs: 1 to 2 s each on 4 vCPUs (AMD EPYC), summing to 5 s.", "HSE06+SOC single point with band energies, 5 runs (12 atoms, 3×3×3 k-mesh, bands at 6 k-points, light settings): 2.2 to 3.4 min each on 32 vCPUs (AMD EPYC), summing to 14 min.", "BoltzTraP2, band interpolation and Boltzmann transport (12 atoms, 16 bands, 158 irreducible k-points): 9 s on 4 vCPUs (AMD EPYC).", "BoltzTraP2, band interpolation and search for valleys (12 atoms, 16 bands, 158 irreducible k-points): 6 s on 4 vCPUs (AMD EPYC).", "Together these used 8.8 vCPU-hours."]}}